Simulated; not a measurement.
{"formula": "Hf3Fe4Ge4", "space_group": "Immm", "property": "electric field gradients and quadrupole couplings", "method": {"name": "r²SCAN", "program": "dft", "known_error": "In our tests on 74 crystals, none a known magnet or with a U, 83 quadrupole couplings lay typically 10% from the measured ones, but small ones can be far off, and in four salts with nearly degenerate d orbitals Fe's Mössbauer splittings were mostly 1.6 to 3 times too large."}, "notes": ["The gradients are for atoms at rest. Vzz is the tensor's principal value of largest size. A coupling is the size of eQVzz/h, for the isotope's tabulated quadrupole moment Q (Stone, IAEA, INDC(NDS)-0833, 2021). A site's number counts its element's sites in the structure's order.", "Spin–orbit coupling is left out, which can move the gradients at and beside Hf. In our tests it moved some heavy elements' by next to nothing, and Bi's in Bi₂Se₃ by over half.", "The gradients are those of the magnetic state, whose order, uneven filling of the orbitals or slight distortion can give a site a gradient or an asymmetry that the structure's symmetry forbids. Where it makes a site's atoms differ, the largest is given. An NQR line leaves out the hyperfine field of that order, which would split it.", "The remaining notes are on the crystal's structure and ground state.", "r²SCAN puts the magnetic metals Cr, Fe and Co too low in energy beside many of their compounds, so one that has been made can seem unstable, most of all where that element is among its competing phases.", "r²SCAN can give a metal moments that are too large, or that the real one lacks, and can choose the wrong order."], "caution": "Some of these results are doubtful; see the notes after them.", "structure": {"cell": {"a": 3.692, "b": 6.982, "c": 13.149}, "sites": [["Hf", "2a", 0, 0, 0], ["Hf", "4j", 0.5, 0, 0.3773], ["Fe", "8l", 0, 0.2949, 0.3234], ["Ge", "4h", 0, 0.1992, 0.5], ["Ge", "4i", 0, 0, 0.2172]], "relaxed_in": "r²SCAN", "starting_structure": "a calculated one from the Alexandria database"}, "values": {"sites": {"Hf1": {"Vzz_1e21_V_per_m2": 9.32, "asymmetry": 0.12, "isotope": "177Hf", "quadrupole_coupling_size_MHz": 759, "highest_NQR_line_MHz": 162}, "Hf2": {"Vzz_1e21_V_per_m2": -5.24, "asymmetry": 0.92, "isotope": "177Hf", "quadrupole_coupling_size_MHz": 427, "highest_NQR_line_MHz": 83.2}, "Fe": {"Vzz_1e21_V_per_m2": -2.97, "asymmetry": 0.02}, "Ge1": {"Vzz_1e21_V_per_m2": 9.38, "asymmetry": 0.43, "Vzz_axis": "along b", "isotope": "73Ge", "quadrupole_coupling_size_MHz": 44.4, "highest_NQR_line_MHz": 7.3}, "Ge2": {"Vzz_1e21_V_per_m2": -3.78, "asymmetry": 0.4, "Vzz_axis": "along a", "isotope": "73Ge", "quadrupole_coupling_size_MHz": 17.9, "highest_NQR_line_MHz": 2.95}}}, "ground_state": {"method": "r²SCAN", "program": "dft", "energy_above_hull_meV_per_atom": 57, "magnetic_order": "antiferromagnetic"}, "notes_on_the_results": {"notes": ["By Löwdin's projections, Ge1's p orbital along the axis of Vzz holds 0.98 electrons, and the two across it 1.14 each on average; Ge2's p orbital along the axis of Vzz holds 1.15 electrons, and the two across it 1.13 each on average. These counts move charge from anions to cations, so they compare only between sites with like neighbours, and to about 0.03 electron. In our tests an imbalance of under 0.2 electron followed the gradient poorly.", "At Hf1, Hf2 and Fe, a coarser mesh of k-points may change the gradient by up to a quarter, or by 0.04 × 10²¹ V/m² where it is small.", "Where the asymmetry is near 1, Vzz's sign and axis say little."]}, "run_times": {"this_property": ["r²SCAN single point with electric field gradients, 2 runs (11 atoms, spin-polarised): 63 s (540 k-points) and 1.8 min (1,080 k-points) on 16 vCPUs (AMD EPYC).", "r²SCAN single point (11 atoms, 540 k-points, spin-polarised): 72 s on 16 vCPUs (AMD EPYC).", "Together these used 65 vCPU-minutes."]}}